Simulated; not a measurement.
{"material": "amorphous TiO₂", "defect": "La in place of Ti", "method": "These results are calculated by density functional theory, in the hybrid HSE06 unless a key names another functional. The film is modelled by 6 periodic cells, with no surface, which were chosen from 8 for a low energy and a wide gap. First the learned potential PET-MAD-S 1.6 quenched them from the melt at about 50 K/ps, with springs to keep hot anions from pairing. r²SCAN then aged each by keeping whichever of over 100 local disturbances lowered it, and r²SCAN+rVV10 relaxed it to zero stress. Plain r²SCAN then relaxed its atoms once more. Each site is a random Ti atom of a cell. The film only relaxes about the defect, and isn't melted or annealed with it, so an impurity that was there during growth may be bonded otherwise. Our plane-wave PAW DFT code relaxed each charge at fixed volume and spin, first in r²SCAN (500 eV) from distorted starts and from the neighbouring charges' structures, and then in HSE06 (450 eV) from the best of those, at Γ. Spin–orbit coupling and zero-point motion are left out. Charged cells have Kumagai and Oba's correction, and vertical levels that of Gake et al., both in our own code, with the film's dielectric constants from perturbation theory in r²SCAN, at Γ in one to three of its cells.", "known_error": "In our tests, mostly on vacancies, H and main-group guests in oxides and nitrides, a site's thermodynamic level in HSE06 moved by 0.05 eV in VASP at the same structures (root mean square), by 0.2 in a cell four times as large, and by 0.2 with 60% more starts, which moved a mean of six sites by 0.1. Most hardly moved, and a few by 1 eV or more. Those starts moved HSE06's vertical levels by 0.4 eV, and formation energies in both HSE06 and r²SCAN by 0.2, apart from two sites in Si₃N₄. Where we compared them, HSE06's gaps of such cells lay from about 1.5 eV under measured ones (SiO₂ and AlN) to about 1 over (Nb₂O₅), so whether a level near an edge is in a real film's gap isn't settled.", "check_against_measurements": "In HSE06, eleven vertical levels in amorphous oxides were 0.9 eV from measured absorption, photoemission and detrapping energies (root mean square), which misses our bar of 0.6, though an absorption also has the attraction that these leave out. The error in a change was 1.2 eV, against 2.1 for predicting none. HSE06's thermodynamic levels in two silicate glasses failed against redox potentials in melts: under 80% of pairs were in order, and changes were worse than predicting none. A melt compensates each charge and these cells don't, and the errors follow the defect's charge, by about 1 eV for each unit.", "definitions": "A level is the Fermi level at which two relaxed charges are equal in energy, whatever barrier lies between them. A vertical level keeps the atoms of its first charge, and has no attraction between electron and hole. Each method's edges are its own highest filled and lowest empty levels of the same cell with nothing added. They can be tail states, and they and the film's own traps can lie on the miscoordinated atoms that a fast quench leaves. U is the level at which a charge gains an electron less that at which it loses one. It is given only at sites where every carrier is on or beside the defect, and the spin on the La changes in both steps with no bond between anions made or broken, so its mean needn't be the difference of the mean levels. A carrier counts as spread if under about half of it lies in a sphere of 15 atoms' volume. So small a cell can't hold a shallow, hydrogen-like state. A state with no unpaired electron is spin-restricted. Each method has its own state of each charge, which is the lowest that it found, except that one with a spread carrier has to be 0.7 eV lower to count, and one with a carrier trapped elsewhere 0.5 eV. Charges that weren't tried can be lower, as the film itself can trap further carriers. A bond is any contact within 0.45 Å of the covalent radii's sum that no third atom bridges at over 80°. Formation energies have the Fermi level at the method's own valence edge, and exchange atoms with double hcp La and ω-Ti. They leave out what the glass itself gained, where undoing the defect shows a gain. If the La held all the change, its formal valence would be the charge plus 4. An atom's spin or share is that in its Voronoi cell.", "charges_tried": ["0", "−1"], "site": "2 of 6", "place_angstrom": [6.54, 6.63, 0.21], "bonds_of_the_Ti_that_was_there_in_r2scan": "O at 1.79, O at 1.89, O at 1.93, O at 1.98, O at 2.21, O at 2.27 Å", "the_host_cells_atoms_by_number_of_bonds_in_r2scan": {"O": {"2": 16, "3": 46, "4": 10}, "Ti": {"5": 8, "6": 26, "7": 2}}, "structure_before_relaxing_made_from_the_r2scan_host": {"lattice_angstrom": [[10.793, -0.065, -0.27], [-0.067, 10.968, -0.284], [-0.276, -0.288, 10.715]], "positions_angstrom": {"O1": [7.68, 6.9, 1.8], "O2": [7.91, 8.21, 5.47], "O3": [10.62, 1.47, -0.19], "O4": [2.48, 8.18, 9.56], "O5": [7.06, 0.1, 5.81], "O6": [9.34, 9.24, 10.44], "O7": [0.48, 2.34, 2.52], "O8": [8.64, 2.74, 4.87], "O9": [9.69, 10.28, 5.7], "O10": [10.11, 0.92, 4.14], "O11": [2.57, 9.88, 7.36], "O12": [8.84, 8.46, 7.78], "O13": [8.07, 4.98, 10.7], "O14": [4.33, 8.24, 6.93], "O15": [4.32, 9.82, 9.29], "O16": [4.97, 2.05, 4.67], "O17": [9.86, 8.01, 3.84], "O18": [8.25, 10.81, 8.24], "O19": [2.88, 0.3, 4.16], "O20": [3.62, 3.24, 7.32], "O21": [2.43, 6.11, 8.13], "O22": [8.29, 9.58, 2.93], "O23": [10.29, 6.23, 5.7], "O24": [3.7, 8.66, 4.06], "O25": [3.19, 6.56, 1.28], "O26": [7.42, 1.4, 3.32], "O27": [0.3, 3.58, 5.52], "O28": [8.16, 3.48, 1.76], "O29": [2.38, 2.29, 10.95], "O30": [8.43, 4.74, 6.47], "O31": [6.6, 2.62, 6.76], "O32": [1.12, 6.57, 0.01], "O33": [5.7, 4.17, 8.3], "O34": [7.05, 7.51, 9.61], "O35": [1.03, 5.68, 3.93], "O36": [1.36, 1.11, 6.26], "O37": [6.39, 9.19, 7.71], "O38": [5.96, 7.65, 3.84], "O39": [5.81, 10.2, 2.46], "O40": [5.01, 2.38, 9.98], "O41": [9.69, 2.17, 7.36], "O42": [9.18, 0.67, 1.75], "O43": [7.97, 2.4, 9.58], "O44": [7.0, 10.34, -0.1], "O45": [4.77, 6.48, 9.31], "O46": [5.75, 0.61, 8.55], "O47": [2.72, 3.16, 4.46], "O48": [0.59, 8.34, 7.14], "O49": [8.39, 5.83, 3.86], "O50": [1.73, 4.38, 1.92], "O51": [5.93, 4.85, 0.42], "O52": [4.22, 0.58, 0.74], "O53": [0.42, 10.17, 2.49], "O54": [2.4, 7.18, 5.72], "O55": [1.58, -0.3, 0.36], "O56": [0.13, 0.1, 8.54], "O57": [4.55, 3.57, 2.22], "O58": [5.46, 7.79, 1.02], "O59": [10.3, 5.99, 1.4], "O60": [1.02, 9.45, 4.84], "O61": [9.71, 6.04, 8.53], "O62": [3.93, 5.65, 4.1], "O63": [3.25, 9.34, 1.69], "O64": [4.84, 5.87, 6.65], "O65": [3.21, 4.57, 9.9], "O66": [4.19, 0.79, 6.79], "O67": [9.92, 4.03, 3.16], "O68": [1.45, 7.81, 3.03], "O69": [10.62, 3.69, 10.07], "O70": [6.11, 4.32, 4.86], "O71": [7.11, 6.44, 7.26], "O72": [6.73, 1.64, 0.95], "Ti73": [6.8, 1.71, 5.08], "Ti74": [9.37, 1.26, 8.88], "Ti75": [3.12, 1.49, 5.43], "Ti76": [2.88, 6.72, -0.52], "Ti77": [1.0, 2.9, 0.78], "Ti78": [0.69, 7.38, 4.84], "Ti79": [9.46, 4.66, 4.98], "Ti80": [4.55, 10.14, 7.52], "Ti81": [5.34, 11.38, 10.14], "Ti82": [0.75, 10.3, 6.89], "Ti83": [3.88, 4.9, 8.06], "Ti84": [4.17, 7.09, 5.09], "Ti85": [10.0, 9.93, 3.7], "Ti86": [7.85, 7.73, 3.62], "Ti87": [5.73, 7.37, 8.01], "Ti88": [4.15, 3.65, 0.41], "Ti89": [9.19, 2.19, 3.0], "Ti90": [4.51, 3.84, 3.96], "Ti91": [1.5, 6.31, 1.97], "Ti92": [8.02, 9.75, 6.44], "Ti93": [6.54, 4.63, 6.6], "Ti94": [3.15, 10.07, -0.01], "Ti95": [9.02, 6.75, 7.08], "Ti96": [10.62, 10.78, 0.53], "Ti97": [1.13, 3.84, 3.64], "Ti98": [7.22, 3.37, 0.14], "Ti99": [9.9, 5.3, 10.18], "Ti100": [4.94, 8.68, 2.54], "Ti101": [7.38, 0.04, 2.01], "Ti102": [5.18, 2.3, 7.91], "Ti103": [2.29, 7.95, 7.55], "Ti104": [10.45, 1.89, 5.76], "Ti105": [2.18, 9.62, 3.31], "Ti106": [7.88, 9.18, 9.34], "Ti107": [8.73, 5.3, 2.02], "La108": [6.54, 6.63, 0.21]}}, "gap_in_hse06_ev": 4.27, "gap_in_r2scan_ev": 3.01, "levels": [{"charges": "0/−1", "above_valence_edge_in_hse06_ev": 0.9, "below_conduction_edge_in_hse06_ev": 3.37, "above_valence_edge_in_r2scan_ev": 0.23, "notes_on_hse06": ["Here the spin changes on the atoms beside the La, and hardly on the La itself."]}], "vertical_levels": [{"from_charge": "0", "to_charge": "−1", "above_valence_edge_in_hse06_ev": 2.28, "below_conduction_edge_in_hse06_ev": 1.99}], "states_in_hse06": [{"charge": "0", "unpaired_electrons": 1, "carriers": "on or beside the defect", "lowest_of_the_charges_tried_at_fermi_levels": "below 0.90 eV", "formation_energy_in_r2scan_ev": 1.5, "bonds_of_the_added_La": "O at 2.32, O at 2.34, O at 2.35, O at 2.42, O at 2.46, O at 2.54, O at 2.76, O at 2.95 Å", "atoms_with_most_spin": [{"atom": "O58", "spin": 0.86, "from_the_added_atom_angstrom": 2.5, "bonds": "Ti at 2.04, Ti at 2.16, La at 2.46 Å"}], "other_minima": [{"uncorrected_energy_over_this_in_hse06_ev": 0.25, "unpaired_electrons": 1}], "unpaired_electrons_tried_in_either_method": [1], "starts": {"HSE06": 3, "r²SCAN": 9}, "largest_force_ev_per_angstrom": 0.021, "relaxed_positions_of_atoms_that_moved_over_0.15_angstrom": {"O1": [8.28, 7.03, 1.72], "O2": [7.56, 8.33, 5.18], "O12": [8.68, 8.39, 7.62], "O13": [8.28, 4.83, 10.81], "O14": [4.19, 8.16, 7.02], "O24": [3.95, 8.63, 4.25], "O25": [3.45, 6.63, 1.21], "O28": [8.29, 3.48, 1.87], "O29": [2.4, 2.18, 11.1], "O32": [1.28, 6.54, 0.08], "O34": [6.89, 7.72, 9.47], "O37": [6.26, 9.2, 7.45], "O38": [6.13, 7.64, 2.84], "O39": [5.88, 10.42, 2.58], "O40": [4.67, 2.14, 9.75], "O48": [0.53, 8.4, 7.39], "O51": [6.01, 4.38, 0.3], "O54": [2.2, 7.15, 5.82], "O55": [1.65, -0.42, 0.46], "O58": [4.91, 8.7, 0.64], "O59": [10.56, 5.87, 1.43], "O63": [3.16, 9.45, 1.91], "O69": [10.79, 3.68, 10.04], "Ti84": [3.9, 7.05, 5.25], "Ti86": [7.95, 7.76, 3.39], "Ti88": [4.22, 3.53, 0.35], "Ti91": [1.74, 6.29, 1.97], "Ti92": [7.84, 9.68, 6.3], "Ti94": [3.29, 10.01, 0.08], "Ti98": [7.5, 3.34, 0.22], "Ti99": [10.07, 5.26, 10.23], "Ti100": [4.91, 8.99, 2.66], "Ti101": [7.43, 0.18, 1.95], "Ti103": [2.21, 7.97, 7.67], "Ti105": [2.02, 9.7, 3.36], "Ti107": [8.98, 5.29, 2.06], "La108": [6.32, 6.68, 0.5]}}, {"charge": "−1", "unpaired_electrons": 0, "lowest_of_the_charges_tried_at_fermi_levels": "above 0.90 eV", "formation_energy_in_r2scan_ev": 1.74, "correction_included_in_hse06_ev": -0.21, "bonds_of_the_added_La": "O at 2.34, O at 2.35, O at 2.37, O at 2.37, O at 2.42, O at 2.56, O at 2.90, O at 2.92 Å", "unpaired_electrons_tried_in_either_method": [0], "starts": {"HSE06": 1, "r²SCAN": 7}, "largest_force_ev_per_angstrom": 0.032, "relaxed_positions_of_atoms_that_moved_over_0.15_angstrom": {"O1": [8.21, 7.02, 1.71], "O2": [7.63, 8.31, 5.2], "O3": [10.75, 1.39, -0.16], "O12": [8.68, 8.39, 7.64], "O13": [8.26, 4.83, 10.78], "O14": [4.2, 8.15, 6.97], "O19": [2.84, 0.3, 4.4], "O20": [3.54, 3.19, 7.19], "O24": [3.84, 8.65, 4.18], "O25": [3.36, 6.51, 1.19], "O29": [2.4, 2.18, 11.1], "O34": [6.87, 7.75, 9.47], "O37": [6.26, 9.2, 7.37], "O38": [6.1, 7.7, 2.92], "O39": [5.89, 10.48, 2.58], "O40": [4.7, 2.16, 9.75], "O43": [8.08, 2.28, 9.61], "O45": [4.63, 6.48, 9.2], "O48": [0.54, 8.4, 7.42], "O51": [5.97, 4.43, 0.32], "O54": [2.19, 7.15, 5.8], "O55": [1.66, -0.56, 0.42], "O58": [4.86, 8.7, 0.72], "O59": [10.51, 5.88, 1.4], "O60": [0.94, 9.36, 4.93], "O63": [3.12, 9.69, 1.97], "Ti75": [3.03, 1.59, 5.56], "Ti78": [0.61, 7.35, 4.7], "Ti84": [3.88, 7.06, 5.21], "Ti86": [7.93, 7.81, 3.38], "Ti88": [4.22, 3.53, 0.34], "Ti91": [1.68, 6.29, 1.96], "Ti92": [7.87, 9.68, 6.31], "Ti94": [3.41, 9.89, 0.09], "Ti96": [10.8, 10.7, 0.52], "Ti98": [7.46, 3.36, 0.23], "Ti100": [4.89, 9.06, 2.54], "Ti101": [7.43, 0.2, 1.95], "Ti105": [2.16, 9.66, 3.49], "Ti107": [8.93, 5.3, 2.04], "La108": [6.2, 6.78, 0.53]}}]}